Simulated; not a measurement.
{"formula": "CsSr4(BO3)3", "space_group": "Ama2", "property": "spin–orbit splittings at the band edges", "method": {"name": "r²SCAN with spin–orbit coupling", "program": "dft", "known_error": "In our tests on 11 semiconductors with no atom heavier than tellurium, r²SCAN's split-off energies were typically 5% under the measured ones (in Carrier and Wei, arXiv:cond-mat/0403409), while its gaps are usually too narrow, and its spin splittings have had only one test against measurement (Sakano et al., arXiv:1205.3005)."}, "notes": ["The bands, and so the gap, were made self-consistent with spin–orbit coupling, with no atom moved.", "The remaining notes are on the crystal's structure and ground state.", "The gap in r²SCAN is typically 20 to 30% too narrow, by our tests."], "structure": {"cell": {"a": 11.066, "b": 12.274, "c": 6.943}, "sites": [["Cs", "4b", 0.25, 0.0831, 0.0045], ["Sr", "4a", 0, 0, 0.4838], ["Sr", "4b", 0.25, 0.3513, 0.2608], ["Sr", "8c", 0.03, 0.2863, 0.6309], ["B", "4a", 0, 0, 0.9165], ["B", "4b", 0.25, 0.1254, 0.4512], ["B", "4b", 0.25, 0.3305, 0.8433], ["O", "4a", 0, 0, 0.1145], ["O", "4b", 0.25, 0.0383, 0.5727], ["O", "4b", 0.25, 0.3464, 0.6479], ["O", "8c", 0.0264, 0.4046, 0.3169], ["O", "8c", 0.1414, 0.1704, 0.382], ["O", "8c", 0.1414, 0.3167, 0.9432]], "relaxed_in": "r²SCAN", "starting_structure": "a guess, made by putting other elements into another crystal's structure, and relaxing or resizing it with learned potentials"}, "values": {"r²SCAN_gap_without_the_coupling_eV": 5.34, "r²SCAN_gap_with_the_coupling_eV": 5.34, "valence_top_at": "Γ", "conduction_bottom_at": "Γ", "valence_spin_splitting_meV": 0, "valence_spin_splitting_coefficient_α_eV_Å": "under 0.05", "conduction_spin_splitting_meV": 0, "conduction_spin_splitting_coefficient_α_eV_Å": "under 0.05"}, "ground_state": {"method": "r²SCAN", "program": "dft", "energy_above_hull_meV_per_atom": 0, "magnetic_order": "none"}, "notes_on_the_results": {"notes": ["Without the coupling, neither edge is a threefold level that lies clear of the other bands, so no split-off energy is given.", "Spins at the valence edge: the band's two branches lie within 1 meV of each other. Near Γ they have no splitting that is linear in k, or one with a coefficient under 0.05 eV Å. The fit gives about 0.008, which is too small to be resolved here.", "Spins at the conduction edge: the band's two branches lie within 1 meV of each other. Near Γ they have no splitting that is linear in k, or one with a coefficient under 0.05 eV Å. The fit gives about 0.012, which is too small to be resolved here."]}, "run_times": {"this_property": ["r²SCAN+SOC single point with band energies (34 atoms, 24 k-points, with a search for the band edges over many further k-points): 2.6 min on 16 vCPUs (Intel Xeon)."]}}